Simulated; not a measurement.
{"formula": "La3YTi4O14", "space_group": "R-3m", "property": "band gap under pressure", "method": {"name": "r²SCAN, from cells of slightly less and more volume with the shape and atoms relaxed, at 0 K", "program": "dft", "known_error": "In our tests of r²SCAN on nine mostly stiff crystals without moments, the gap's dE/d ln V was on average 1.0 eV from the measured one and its dE/dP 7 meV per GPa, though a soft crystal's error per GPa can be many times that."}, "notes": ["The remaining notes are on the crystal's structure and ground state.", "In a wide-gap oxide of Ti, V, Nb, Ta, Mo or W, the gap in r²SCAN is typically 0 to 15% below the measured edge of absorption, by our tests."], "values": {"gap_slope_with_pressure_meV_per_GPa": 13.4, "gap_slope_with_log_volume_eV": -2.57, "least_direct_gap_slope_with_log_volume_eV": -2.57, "hydrostatic_bulk_modulus_GPa": 192}, "structure": {"cell": {"a": 7.314, "c": 17.926}, "sites": [["La", "9d", 0.5, 0, 0.5], ["Y", "3a", 0, 0, 0], ["Ti", "3b", 0, 0, 0.5], ["Ti", "9e", 0.5, 0, 0], ["O", "6c", 0, 0, 0.1188], ["O", "18h", 0.1321, 0.8679, 0.441], ["O", "18h", 0.134, 0.866, 0.6902]], "relaxed_in": "r²SCAN", "starting_structure": "a calculated one from the Materials Project"}, "ground_state": {"method": "r²SCAN", "program": "dft", "energy_above_hull_meV_per_atom": 50, "band_gap_eV": 3.3, "magnetic_order": "none"}, "notes_on_the_results": {"notes": ["With 2% less and more volume (steps of 0.02 in ln V), and the shape and atoms relaxed, the pressure changes by +4.01 and −3.69 GPa, which is a bulk modulus of 192 GPa. Each 1% of volume changes a by 0.35% and c by 0.30%.", "The r²SCAN gap changes by +50 meV when squeezed and by −53 meV when stretched, so dE/d ln V is −2.57 eV and dE/dP is 13.4 meV per GPa.", "The gap stays direct, so the least direct gap has nearly the same slope."]}, "run_times": {"this_property": ["r²SCAN relaxation in a fixed cell, 5 runs (22 atoms, 5×5×5 k-mesh): from 9 s (2 steps) to 17 s (4 steps) on 16 vCPUs (AMD EPYC), summing to 60 s.", "r²SCAN single point with band energies, 3 runs (22 atoms, bands at 13 k-points): from 11 s (3×3×3 k-mesh) to 12 s (50 k-points) on 4 vCPUs (AMD EPYC), summing to 35 s.", "Together these used 18 vCPU-minutes."]}}